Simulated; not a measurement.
{"formula": "Nb2MoFe", "space_group": "P4/mmm", "property": "magnetocrystalline anisotropy and orbital moments", "method": {"name": "r²SCAN with spin–orbit coupling, in the projected form, by second variation, summed by tetrahedra", "program": "dft", "known_error": "On 20 ferromagnetic metals in our tests, given their measured structures and orders, it had the measured easy direction for 16 and the anisotropy constant within a factor of two for 10, but another order can reverse its sign. r²SCAN has no unique form for spins that can tilt. On 60 random magnets with small cells, in the DFT code but with smearing, older PAW data and coarser k-meshes, the spin–orbit part in its multicollinear form, which we trust less, differed from the projected form's by a median of 21%, and had the other sign for 6. In the projected form, second variation came within 10% of self-consistent runs for 56 of the 58 of those that had both."}, "notes": ["The anisotropy field is 2K/M, the magnetic hardness is √(K/μ₀M²), and the bound on the energy product is for a coercivity as large as that field.", "The anisotropy is for 0 K, and includes the dipolar energy. We haven't tested the orbital moments against measurements.", "The remaining notes are on the crystal's structure and ground state.", "r²SCAN puts the magnetic metals Cr, Fe and Co too low in energy beside many of their compounds, so one that has been made can seem unstable, most of all where that element is among its competing phases.", "r²SCAN can give a metal moments that are too large, or that the real one lacks, and can choose the wrong order."], "structure": {"cell": {"a": 3.194, "c": 6.196}, "sites": [["Nb", "2g", 0, 0, 0.2545], ["Mo", "1c", 0.5, 0.5, 0], ["Fe", "1d", 0.5, 0.5, 0.5]], "relaxed_in": "r²SCAN", "starting_structure": "a calculated one from the Alexandria database"}, "values": {"anisotropy_constant_MJ_per_m3": 0.71, "anisotropy_energy_meV_per_magnetic_atom": 0.28, "easy_axis": "c", "direction_is_clear_of_the_k_point_error": true, "anisotropy_field_T": 6.9, "magnetic_hardness_parameter": 3.63, "bound_on_the_energy_product_kJ_per_m3": 13, "spin_magnetisation_T": 0.26, "orbital_moments_μB": {"spins along c": {"Nb": -0.008, "Mo": 0.007, "Fe": 0.059}, "spins along a": {"Nb": -0.016, "Mo": 0.005, "Fe": 0.058}}}, "ground_state": {"method": "r²SCAN", "program": "dft", "energy_above_hull_meV_per_atom": 64, "magnetic_order": "ferromagnetic"}, "notes_on_the_results": {"notes": ["Spin–orbit coupling is added to the collinear state by second variation. In r²SCAN the spin moments within atomic spheres are Nb −0.30, Mo 0.13, Fe 2.28 μB. The magnetic atoms are taken to be those of Fe.", "The easy axis is c. Spins at right angles to it, along a, cost 0.280 meV per magnetic atom more, so K = 0.71 MJ/m³, to within about 0.03 from the k-points and how they are summed.", "In meV per magnetic atom, the energy along a less that along c is made of +0.287 from spin–orbit coupling in second variation with smearing, +0.009 from removing the smearing and −0.016 from the dipolar fields between the atoms (without a sample's shape). Half the change in each element's spin–orbit energy is Nb +0.268, Mo +0.002, Fe +0.015. That splits what two elements cause together equally between them, and would add up to the first part if second order were exact.", "Orbital moments are means over a site's atoms, projected on orthogonalised (Löwdin) atomic orbitals, in second variation, and positive where parallel to the atom's spin.", "The dipolar part is summed over the spin density of the run without spin–orbit coupling. It leaves out each atom's field on itself, taking an atom to be all the points that lie nearest to it. With touching spheres as the atoms, it would be −0.015 meV per magnetic atom, in place of −0.016.", "In its projected form, r²SCAN sees the spin density only along the direction that is being tested, so a tilt of the spins away from that direction has no exchange field.", "The finest k-mesh has 4,608 points. The directions' energies are summed on it by tetrahedra, which have no smearing but converge more slowly with the k-mesh. The density, the spin and orbital moments and the elements' shares have a Gaussian smearing of 0.1 eV. The PAW data and the cutoff, of 561 eV, are the defaults of the DFT code."]}, "run_times": {"this_property": ["r²SCAN single point (4 atoms, 576 k-points, spin-polarised): 13 s on 4 vCPUs (Intel Xeon).", "NumPy and SciPy, dipolar sum over the spin density: 2 s on 4 vCPUs (Intel Xeon).", "r²SCAN single point with force-theorem magnetic anisotropy, continued from the converged state (4 atoms, 576 k-points, 4,608-point k-mesh for the non-self-consistent bands, spin-polarised): 93 s on 4 vCPUs (Intel Xeon).", "Together these used 7.2 vCPU-minutes."]}}